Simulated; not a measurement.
{"formula": "Sc6CuZn5", "space_group": "Cmmm", "property": "relaxed structure and formation energy", "method": {"name": "r²SCAN", "program": "dft", "known_error": "On alloys and other crystals with few anions or none in our tests, it missed measured formation enthalpies by 0.05 eV per atom and volumes by 1.5% on average. Its competing phases and elements may have used any of our builds. Put on one zero, their energies agreed within 0.13 meV per atom in nine of ten, but about one magnetic run in fifty ended in another state."}, "notes": ["A learned potential took the relaxation's first steps, and DFT finished it. No distortion of lower symmetry was looked for, except any that an order of spins or orbitals brings, so the crystal may be unstable against one.", "The hull is built from a list of measured and predicted phases of these elements, in the same method. Most of those were relaxed by a learned potential and then loosely by DFT, which in a few left the potential's cell as it was.", "In our tests the cohesive energies of 22 transition metals missed by 0.4 eV per atom on average, and a compound carries its elements' errors in proportion.", "The states at the Fermi level are averaged over about 0.1 eV.", "A label such as Sc1 counts that element's sites, in the structure's order.", "The formation energy is relative to hcp Sc (ferromagnetic in r²SCAN, unlike the real metal; the moments lower that metal by about 40 meV per Sc atom), fcc Cu and hcp Zn.", "Our list of phases has no other structure of this formula, so none was compared."], "structure": {"cell": {"a": 4.69, "b": 14.061, "c": 6.632}, "sites": [["Sc", "4k", 0, 0, 0.2448], ["Sc", "8n", 0, 0.3356, 0.2472], ["Cu", "2b", 0.5, 0, 0], ["Zn", "2c", 0.5, 0, 0.5], ["Zn", "4i", 0, 0.1689, 0], ["Zn", "4j", 0, 0.1681, 0.5]], "relaxed_in": "r²SCAN", "before_relaxation": {"source": "a calculated one from the Alexandria database", "space_group": "Cmmm", "cell": {"a": 4.721, "b": 14.183, "c": 6.671}, "sites": [["Sc", "4k", 0, 0, 0.2456], ["Sc", "8n", 0, 0.3354, 0.2481], ["Cu", "2b", 0.5, 0, 0], ["Zn", "2c", 0.5, 0, 0.5], ["Zn", "4i", 0, 0.1689, 0], ["Zn", "4j", 0, 0.1679, 0.5]]}}, "values": {"formation_energy_eV_per_atom": -0.38, "energy_above_hull_meV_per_atom": 4, "cohesive_energy_eV_per_atom": 3.33, "band_gap_eV": 0.0, "states_at_fermi_level_per_eV_per_atom": 0.74, "unenhanced_sommerfeld_coefficient_mJ_per_K2_per_mol_of_atoms": 1.75, "density_g_per_cm3": 5.01, "volume_Å3_per_atom": 18.22, "magnetic_order": "none", "dimensions_of_bonding": 3, "is_polar": false, "nearest_neighbours_Å": {"Sc–Cu": 2.83, "Sc–Zn": 2.86}, "neighbours": {"Sc1": "2 Cu at 2.85 Å, 6 Zn (2 at 2.88, 2 at 2.89 and 2 at 2.91 Å) and 6 Sc (1 at 3.25, 4 at 3.29 and 1 at 3.39 Å)", "Sc2": "1 Cu at 2.83 Å, 7 Zn (4 at 2.86, 2 at 2.88 and 1 at 2.89 Å) and 6 Sc at 3.28 to 3.36 Å", "Cu": "8 Sc (4 at 2.83 and 4 at 2.85 Å) and 6 Zn (2 at 3.32 and 4 at 3.34 Å)", "Zn1": "8 Sc (4 at 2.86 and 4 at 2.89 Å), 2 Cu at 3.32 Å and 4 Zn at 3.33 Å", "Zn2": "8 Sc (6 at 2.86 and 2 at 2.88 Å), 4 Zn (2 at 3.27 and 2 at 3.32 Å) and 2 Cu at 3.34 Å", "Zn3": "8 Sc (4 at 2.88, 2 at 2.89 and 2 at 2.91 Å) and 6 Zn (2 at 3.29, 2 at 3.32 and 2 at 3.33 Å)"}, "lowest_mixture_of_other_formulas": [{"formula": "ScZn", "space_group": "Pm-3m", "share_of_atoms": 0.833, "formation_energy_eV_per_atom": -0.407, "structure_is_from": "the Materials Project"}, {"formula": "ScCu", "space_group": "Pm-3m", "share_of_atoms": 0.167, "formation_energy_eV_per_atom": -0.27, "structure_is_from": "the Materials Project"}], "energy_above_that_mixture_meV_per_atom": 4}, "notes_on_the_results": {"notes": ["The relaxed crystal is itself among the listed phases, one from Alexandria.", "No lower state came from starting with parallel or opposed spins."]}, "run_times": {"relaxation_and_ground_state": ["The learned potential PET-MAD, first guess at the structure, which DFT may not use (12 atoms): 10 s on 4 vCPUs (AMD EPYC).", "r²SCAN single point, 9 runs (12 atoms): from 13 s (144 k-points, light settings) to 34 s (144 k-points, spin-polarised, light settings) on 4 vCPUs (AMD EPYC), summing to 3.3 min.", "r²SCAN single point, 4 runs: from 11 s (12 atoms, 432 k-points) to 18 s (24 atoms, 80 k-points, spin-polarised, light settings) on 16 vCPUs (AMD EPYC), summing to 54 s.", "r²SCAN relaxation (12 atoms, 200 k-points, 4 steps): 10 s on 16 vCPUs (AMD EPYC).", "r²SCAN single point with band energies (12 atoms, 192 k-points, bands at 188 k-points): 14 s on 16 vCPUs (AMD EPYC).", "Together these used 35 vCPU-minutes."]}}